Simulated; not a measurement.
{"material": "amorphous SiO₂/largely crystalline HfO₂ with an oxide layer of 50% Li and 50% Mg", "family": "dipole layers between amorphous silica and largely crystalline hafnia", "design": {"dopant": "Li", "codopant": "Mg", "share": 50}, "added_cations_1e14_per_cm2": {"Li": 3.63, "Mg": 3.63}, "method": "Learned potentials made this structure. NEP89 quenched the two films, and PET-MAD relaxed them, and then, with every mass set to 25 u, melted the middle of the stack at 5000 K, held it at 3200 K for 4.5 ps, cooled it to 1400 K in 9 ps and then to 100 K, and relaxed it. r²SCAN at 500 eV (PAW, Γ point, dipole correction) then relaxed it for up to 12 steps, towards 0.12 eV/Å. Atoms tagged 0 stayed where the potentials put them, and those tagged 2 moved as one body. The undoped stacks' and crystalline oxides' values were calculated beforehand in the DFT code, with the same PAW files. A threshold shift is the vacuum step of a blank, which is the same stack with a layer of HfO₂, less this stack's.", "check_against_measurements": "This method missed its check: for six elements, differences between mean shifts were 0.32 V off, where 0.25 was allowed and predicting no change gives 0.44. That supports a large change's direction, and not its size. The other quantities are unchecked. No measured shift was compared for Li.", "limits": "There is no silicon channel, gate metal or fixed charge, and the layer was put at the interface by hand. The potentials have no explicit long-range electrostatics. PET-MAD's energies favour large dipoles more than r²SCAN's do, so it probably exaggerates differences between layers. The slab's free faces can set its gap. The melt's height is fixed by an assumed volume for each oxide, which the added thickness mostly repeats.", "note": "This is one small glass. Its step scatters from glass to glass by 0.6 to 1.2 V, depending on the layer, so only the mean of many is a prediction. A state's shares are as the DFT code divides it among the atoms, and another division would give other shares.", "zero_of_the_shifts": "The blank only adds HfO₂ to HfO₂, which should shift nothing, yet its vacuum step lies 0.26 ± 0.05 V from that of the stack with no layer, for an unknown cause. So the zero of these shifts is unsure by about that much, and those from the blank were mostly more negative than the measured ones.", "threshold_shift_of_all_cells_V": {"mean": -0.678, "standard_error": 0.085, "cells": 128, "mean_from_the_stack_with_no_layer": -0.414}, "r2SCAN": {"vacuum_step_hafnia_less_silica_eV": 0.296, "slab_gap_eV": 3.749, "highest_filled_state_shares": {"O": 0.96, "Si": 0.0, "Hf": 0.04, "Mg": 0.0, "Li": 0.0}, "lowest_empty_state_shares": {"O": 0.64, "Si": 0.16, "Hf": 0.08, "Mg": 0.09, "Li": 0.02}, "threshold_shift_V": -1.246, "largest_force_left_eV_per_angstrom": 0.085, "dopants": {"Li": {"effective_coordination_number": 2.68, "oxygen_bond_angstrom": 1.99, "share_of_its_oxygens_on_Si": 0.45, "share_of_its_oxygens_on_Hf": 0.73}, "Mg": {"effective_coordination_number": 4.07, "oxygen_bond_angstrom": 2.004, "share_of_its_oxygens_on_Si": 0.64, "share_of_its_oxygens_on_Hf": 0.64}}, "Si_O_Si_bridges": 39, "oxygens_on_one_Si": 18, "O_O_bonds": 0}, "structure_from_the_learned_potentials": {"cell_angstrom": [10.5, 10.5, 28.0], "elements": "O O O O Si O O Si O O O Si O O Si O O Si O O O O O O O O O O Si O Si O Si O O Si O Si O O O O Si O Si O O Si O O Si Si Si O O Si O O O O O Si Si O Si Si O Si Si Si O O O O O O O O O O Hf Hf Hf Hf Hf O Hf O O Hf Hf O O O O O O O O Hf O O O Hf Hf O Hf O O Hf Hf O Hf O O Hf O O O O O O Hf O O Hf Hf Hf O O Hf Hf Hf O Hf O O O O O O O O O Mg Li O O Li O Mg Mg Li Li Mg O O O", "tags": "01000010101100001000110010110110011101110110101010101000111111100011011021212121222121112212122222112212122111122221211112211211211122221111122111111111111111", "positions_angstrom": [[1.927, 1.31, 7.876], [0.161, 10.497, 12.017], [3.949, 4.829, 6.105], [0.362, 1.265, 5.755], [1.901, 1.433, 6.243], [4.692, 8.739, 5.621], [5.735, 9.619, 14.619], [2.369, 4.428, 6.235], [5.886, 4.293, 13.896], [0.579, 6.617, 7.679], [2.26, 6.619, 10.241], [6.245, 8.356, 15.466], [9.398, 4.539, 7.456], [5.057, 4.369, 8.306], [8.849, 8.543, 6.301], [2.846, 0.21, 5.729], [10.373, 8.632, 15.193], [0.757, 1.27, 8.992], [10.086, 7.746, 5.579], [2.122, 8.178, 6.1], [5.295, 2.571, 10.297], [0.171, 6.318, 12.029], [7.41, 8.107, 5.668], [7.438, 3.297, 8.681], [6.65, 4.591, 10.749], [5.612, 6.641, 6.914], [4.5, 8.104, 9.895], [2.257, 8.853, 11.39], [5.364, 5.053, 6.875], [1.945, 4.36, 11.302], [9.063, 8.993, 14.358], [6.166, 9.104, 7.739], [8.04, 3.655, 7.204], [8.279, 2.745, 13.508], [0.005, 5.182, 9.771], [8.856, 8.317, 9.552], [9.86, 1.13, 8.188], [1.472, 2.793, 11.38], [7.586, 1.178, 11.28], [0.574, 2.5, 10.01], [2.357, 2.89, 5.681], [7.676, 9.333, 10.05], [9.117, 6.863, 12.13], [6.804, 4.389, 6.394], [2.801, 3.893, 17.526], [1.598, 4.3, 7.69], [2.596, 5.092, 14.111], [5.981, 8.136, 6.431], [5.785, 9.911, 12.053], [1.528, 5.65, 5.48], [5.106, 10.492, 13.44], [9.491, 1.085, 6.601], [6.042, 3.735, 9.513], [8.904, 10.156, 6.149], [3.611, 9.394, 7.927], [0.962, 7.053, 6.162], [5.415, 7.008, 15.046], [10.332, 8.665, 10.084], [8.54, 6.969, 10.528], [1.447, 0.031, 9.732], [8.185, 5.788, 12.915], [6.732, 10.415, 10.822], [3.287, 7.688, 10.93], [8.875, 8.168, 7.875], [4.966, 9.235, 8.818], [0.256, 5.11, 8.194], [4.032, 7.054, 12.223], [1.131, 5.668, 10.891], [3.306, 9.262, 6.327], [0.875, 9.62, 10.948], [5.413, 0.05, 9.686], [8.444, 2.309, 6.381], [2.574, 6.537, 22.458], [2.374, 2.508, 18.26], [2.57, 1.287, 22.461], [3.978, 0.469, 16.397], [6.072, 8.977, 22.516], [0.632, 1.598, 15.054], [4.319, 1.327, 20.506], [2.525, 8.05, 14.969], [9.573, 5.166, 20.986], [4.323, 2.58, 22.09], [0.824, 7.829, 22.088], [9.008, 1.717, 15.499], [7.821, 7.83, 22.088], [2.716, 1.853, 11.47], [1.312, 8.149, 16.511], [0.485, 6.474, 17.041], [7.822, 1.33, 20.506], [0.823, 2.579, 22.089], [2.438, 0.527, 15.097], [2.573, 8.977, 22.52], [1.331, 10.231, 16.786], [0.824, 4.051, 20.7], [0.818, 1.328, 20.504], [2.573, 3.728, 22.518], [9.571, 6.534, 22.458], [7.82, 6.579, 20.504], [6.004, 5.616, 18.778], [10.193, 4.68, 17.022], [6.071, 6.536, 22.458], [9.573, 3.725, 22.512], [2.62, 10.496, 18.94], [2.575, 10.416, 20.991], [1.38, 3.487, 14.414], [6.072, 1.287, 22.461], [6.072, 5.166, 20.987], [9.966, 2.478, 17.448], [2.849, 5.058, 18.649], [7.809, 6.21, 18.29], [0.891, 1.058, 18.312], [7.822, 9.302, 20.7], [6.072, 10.416, 20.991], [9.573, 8.974, 22.512], [6.073, 3.728, 22.515], [7.802, 9.798, 18.172], [4.32, 6.577, 20.501], [7.14, 2.891, 15.795], [3.1, 2.395, 14.693], [0.482, 2.809, 12.66], [6.034, 8.688, 17.048], [4.322, 4.05, 20.701], [4.322, 7.828, 22.088], [9.079, 8.292, 12.85], [3.506, 10.345, 13.552], [7.823, 2.58, 22.089], [5.184, 2.909, 15.156], [7.908, 4.468, 14.528], [4.322, 9.3, 20.702], [3.262, 8.023, 17.659], [3.644, 6.716, 14.142], [4.227, 9.76, 17.928], [9.574, 10.415, 20.989], [0.826, 9.302, 20.702], [2.573, 5.165, 20.988], [7.822, 4.052, 20.699], [5.978, 10.39, 18.89], [9.308, 4.965, 18.838], [8.124, 0.434, 16.652], [8.868, 0.115, 14.148], [5.54, 1.566, 13.582], [9.573, 1.283, 22.461], [0.822, 6.576, 20.504], [9.623, 0.072, 18.885], [4.198, 6.464, 18.52], [8.392, 4.992, 10.166], [1.613, 4.118, 16.431], [8.485, 7.997, 18.064], [4.116, 2.508, 19.153], [8.25, 5.384, 16.432], [6.555, 2.684, 12.17], [3.907, 1.308, 10.19], [6.233, 5.667, 12.206], [8.555, 2.53, 18.974], [9.322, 1.279, 12.497], [7.816, 8.23, 15.103], [9.907, 3.998, 15.068], [4.262, 3.723, 16.796]]}, "structure_after_r2SCAN": {"cell_angstrom": [10.5, 10.5, 28.0], "elements": "O O O O Si O O Si O O O Si O O Si O O Si O O O O O O O O O O Si O Si O Si O O Si O Si O O O O Si O Si O O Si O O Si Si Si O O Si O O O O O Si Si O Si Si O Si Si Si O O O O O O O O O O Hf Hf Hf Hf Hf O Hf O O Hf Hf O O O O O O O O Hf O O O Hf Hf O Hf O O Hf Hf O Hf O O Hf O O O O O O Hf O O Hf Hf Hf O O Hf Hf Hf O Hf O O O O O O O O O Mg Li O O Li O Mg Mg Li Li Mg O O O", "tags": "01000010101100001000110010110110011101110110101010101000111111100011011021212121222121112212122222112212122111122221211112211211211122221111122111111111111111", "positions_angstrom": [[1.927, 1.31, 7.876], [0.272, 10.385, 12.165], [3.949, 4.829, 6.105], [0.362, 1.265, 5.755], [1.901, 1.433, 6.243], [4.692, 8.739, 5.621], [5.533, 9.385, 14.518], [2.369, 4.428, 6.235], [5.858, 4.167, 13.642], [0.579, 6.617, 7.679], [2.258, 6.595, 10.149], [6.137, 8.188, 15.394], [9.398, 4.539, 7.456], [5.057, 4.369, 8.306], [8.849, 8.543, 6.301], [2.846, 0.21, 5.729], [10.274, 8.464, 15.018], [0.757, 1.27, 8.992], [10.086, 7.746, 5.579], [2.122, 8.178, 6.1], [5.473, 2.69, 10.45], [0.178, 6.391, 11.997], [7.41, 8.107, 5.668], [7.438, 3.297, 8.681], [6.624, 4.97, 10.506], [5.612, 6.641, 6.914], [4.531, 8.079, 9.867], [2.29, 8.801, 11.315], [5.364, 5.053, 6.875], [1.913, 4.402, 11.327], [8.946, 8.905, 14.267], [6.166, 9.104, 7.739], [8.04, 3.655, 7.204], [8.249, 2.632, 13.503], [-0.003, 5.185, 9.762], [8.869, 8.308, 9.542], [9.86, 1.13, 8.188], [1.456, 2.832, 11.31], [7.637, 1.088, 11.295], [0.58, 2.555, 9.935], [2.357, 2.89, 5.681], [7.652, 9.279, 10.016], [9.082, 6.836, 12.067], [6.804, 4.389, 6.394], [2.66, 3.755, 17.418], [1.598, 4.3, 7.69], [2.657, 4.958, 14.118], [5.981, 8.136, 6.431], [5.75, 9.875, 12.002], [1.528, 5.65, 5.48], [5.004, 10.374, 13.391], [9.491, 1.085, 6.601], [6.084, 3.855, 9.522], [8.904, 10.156, 6.149], [3.611, 9.394, 7.927], [0.962, 7.053, 6.162], [5.366, 6.8, 14.964], [10.324, 8.691, 10.092], [8.579, 6.946, 10.455], [1.39, 0.048, 9.77], [8.197, 5.712, 12.821], [6.754, 10.361, 10.815], [3.302, 7.631, 10.868], [8.875, 8.168, 7.875], [4.966, 9.235, 8.818], [0.256, 5.11, 8.194], [4.009, 6.947, 12.151], [1.117, 5.702, 10.867], [3.306, 9.262, 6.327], [0.901, 9.59, 10.977], [5.434, 0.071, 9.663], [8.444, 2.309, 6.381], [2.392, 6.409, 22.31], [2.24, 2.362, 18.129], [2.388, 1.16, 22.313], [3.739, 0.225, 16.255], [5.89, 8.849, 22.369], [0.484, 1.551, 14.907], [4.137, 1.199, 20.359], [2.427, 7.989, 14.837], [9.39, 5.038, 20.839], [4.14, 2.452, 21.943], [0.641, 7.701, 21.941], [8.815, 1.637, 15.454], [7.639, 7.702, 21.941], [2.726, 1.924, 11.375], [1.197, 8.058, 16.389], [0.384, 6.384, 16.918], [7.639, 1.202, 20.358], [0.64, 2.451, 21.942], [2.257, 0.39, 14.921], [2.39, 8.85, 22.373], [1.098, 10.132, 16.623], [0.641, 3.923, 20.553], [0.636, 1.2, 20.357], [2.39, 3.6, 22.371], [9.388, 6.406, 22.311], [7.637, 6.451, 20.356], [5.834, 5.481, 18.637], [10.059, 4.626, 16.915], [5.888, 6.408, 22.311], [9.39, 3.597, 22.364], [2.418, 10.334, 18.782], [2.392, 10.288, 20.844], [1.29, 3.406, 14.352], [5.89, 1.159, 22.313], [5.89, 5.038, 20.84], [9.781, 2.376, 17.289], [2.68, 4.923, 18.53], [7.632, 6.116, 18.17], [0.725, 0.932, 18.176], [7.639, 9.174, 20.553], [5.89, 10.288, 20.843], [9.39, 8.846, 22.364], [5.89, 3.6, 22.368], [7.633, 9.684, 18.068], [4.138, 6.449, 20.354], [6.974, 2.886, 15.697], [2.983, 2.257, 14.602], [0.429, 2.762, 12.548], [5.889, 8.498, 16.964], [4.14, 3.922, 20.554], [4.139, 7.7, 21.941], [8.903, 8.274, 12.734], [3.408, 10.286, 13.383], [7.64, 2.452, 21.942], [5.042, 2.914, 15.002], [7.851, 4.432, 14.439], [4.14, 9.172, 20.554], [3.103, 7.879, 17.52], [3.578, 6.642, 14.076], [4.052, 9.616, 17.821], [9.391, 10.288, 20.841], [0.644, 9.174, 20.554], [2.39, 5.037, 20.841], [7.639, 3.924, 20.552], [5.797, 10.27, 18.746], [9.135, 4.874, 18.697], [7.858, 0.365, 16.558], [8.766, 0.02, 14.109], [5.483, 1.424, 13.609], [9.39, 1.156, 22.314], [0.639, 6.449, 20.356], [9.448, -0.029, 18.732], [4.039, 6.32, 18.382], [8.389, 5.074, 10.054], [1.467, 3.995, 16.341], [8.343, 7.892, 17.946], [3.978, 2.427, 19.057], [8.12, 5.327, 16.302], [6.586, 2.512, 12.278], [4.092, 1.417, 10.291], [6.07, 5.62, 12.132], [8.346, 2.387, 18.813], [9.406, 1.208, 12.544], [7.706, 8.143, 15.024], [9.835, 4.025, 14.932], [4.121, 3.623, 16.685]]}, "run_times": ["melt and quench of 2 cells with the learned potential PET-MAD, 64 runs (158 atoms): 2,810 to 4,881 s each on 4 vCPUs (AMD EPYC, Intel Xeon).", "r²SCAN relaxation, 128 runs (158 atoms): 86 to 916 s each on 16 vCPUs (AMD EPYC, Intel Xeon).", "HSE06 single point, 4 runs (158 atoms): 367 to 1,049 s each on 16 vCPUs (AMD EPYC, Intel Xeon)."]}